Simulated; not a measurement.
{"formula": "RbPbCl3", "space_group": "Pm-3m", "property": "spin–orbit splittings at the band edges", "method": {"name": "r²SCAN with spin–orbit coupling", "program": "dft", "known_error": "In our tests on 11 semiconductors with no atom heavier than tellurium, r²SCAN's split-off energies were typically 5% under the measured ones (in Carrier and Wei, arXiv:cond-mat/0403409), while its gaps are usually too narrow, and its spin splittings have had only one test against measurement (Sakano et al., arXiv:1205.3005)."}, "notes": ["The bands, and so the gap, were made self-consistent with spin–orbit coupling, with no atom moved.", "The crystal has an inversion, which with time reversal keeps every level twofold, so no band's spins are split.", "The remaining notes are on the crystal's structure and ground state.", "Without spin–orbit coupling, the gap in r²SCAN+rVV10 of a halide of Tl or Pb is typically about 10% too narrow.", "With spin–orbit coupling a gap in r²SCAN+rVV10 is usually too narrow, so it needn't be nearer the real one than the gap without."], "caution": "The crystal's structure or ground state is in some doubt; see the notes after the results.", "values": {"r²SCAN_gap_without_the_coupling_eV": 2.35, "r²SCAN_gap_with_the_coupling_eV": 1.05, "valence_top_at": "R", "conduction_bottom_at": "R", "valence_spin_splitting_meV": 0, "valence_spin_splitting_coefficient_α_eV_Å": 0, "conduction_split_off_energy_eV": 1.73, "conduction_spin_splitting_meV": 0, "conduction_spin_splitting_coefficient_α_eV_Å": 0}, "structure": {"cell": {"a": 5.612}, "sites": [["Rb", "1a", 0, 0, 0], ["Pb", "1b", 0.5, 0.5, 0.5], ["Cl", "3c", 0, 0.5, 0.5]], "relaxed_in": "r²SCAN+rVV10", "starting_structure": "a calculated one from the Materials Cloud three-dimensional crystals database, as copied in the data set Massive Atomic Diversity"}, "ground_state": {"method": "r²SCAN+rVV10", "program": "dft", "energy_above_hull_meV_per_atom": 91, "magnetic_order": "none"}, "notes_on_the_results": {"notes": ["Without the coupling, the conduction edge at R is a threefold level. With it, the edge there is twofold, counting spins, and a fourfold level lies 1.73 eV higher, which is the split-off energy.", "Without the coupling, the valence edge isn't a threefold level that lies clear of the other bands, so it gets no split-off energy.", "The remaining notes are on the crystal's structure and ground state.", "Another structure of this formula, one built by analogy with a form of RbPbI₃, in space group Pnma, lies 72 meV per atom below the crystal."]}, "run_times": {"this_property": ["r²SCAN single point, 2 runs (5 atoms): 7 s (54 k-points) and 8 s (256 k-points) on 4 vCPUs (AMD EPYC).", "r²SCAN single point with band energies, 2 runs (5 atoms, 54 k-points): 7 s (bands at 11 k-points) and 9 s (bands at 36 k-points) on 4 vCPUs (AMD EPYC).", "r²SCAN+SOC single point with band energies (5 atoms, 54 k-points, with a search for the band edges over many further k-points): 5 s on 16 vCPUs (AMD EPYC).", "Together these used 3.4 vCPU-minutes."]}}